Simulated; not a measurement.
{"formula": "KTiO(AsO4)", "space_group": "Pna2_1", "property": "relaxed structure and ground state", "method": {"name": "revPBE", "program": "dft", "in_general": "The crystal is relaxed with density functional theory in a plane-wave PAW code, using revPBE, a GGA functional, with spin. DFT starts from a learned potential's guess (PET-MAD or PET-OMat) where that lies near the starting structure, and from the starting structure too where the guess goes far. A few collinear magnetic orders are tried wherever a moment survives, and the relaxation keeps the starting symmetry unless such an order lowers it. All this is at 0 K, for perfectly ordered crystals, without zero-point energy, spin–orbit coupling, a Hubbard U or long-range dispersion forces."}, "values": {"volume_Å3_per_atom": 15.63, "density_g_per_cm3": 3.21, "formation_energy_eV_per_atom": -2.006, "band_gap_eV": 3.19, "least_direct_gap_eV": 3.19, "magnetic_order": "none"}, "structure": {"cell": {"a": 13.466, "b": 6.739, "c": 11.021}, "sites": [["K", "4a", 0.1075, 0.2039, 0], ["K", "4a", 0.1234, 0.7805, 0.2557], ["Ti", "4a", 0.1286, 0.5064, 0.5671], ["Ti", "4a", 0.247, 0.7703, 0.8181], ["As", "4a", 0.001, 0.3334, 0.3077], ["As", "4a", 0.1808, 0.0084, 0.5571], ["O", "4a", 0.0098, 0.5352, 0.6737], ["O", "4a", 0.0138, 0.5011, 0.4207], ["O", "4a", 0.1002, 0.8201, 0.8311], ["O", "4a", 0.1048, 0.1872, 0.2864], ["O", "4a", 0.1071, 0.2084, 0.5871], ["O", "4a", 0.1096, 0.8064, 0.5211], ["O", "4a", 0.2183, 0.5588, 0.6771], ["O", "4a", 0.2195, 0.4516, 0.4289], ["O", "4a", 0.2413, 0.5431, 0.9338], ["O", "4a", 0.2418, 0.4662, 0.1784]], "relaxed_in": "revPBE", "starting_structure": "a measured one from the Crystallography Open Database", "before_relaxation": {"space_group": "Pna2_1", "cell": {"a": 13.13, "b": 6.581, "c": 10.781}, "sites": [["K", "4a", 0.1075, 0.1977, 0], ["K", "4a", 0.1227, 0.7802, 0.2568], ["Ti", "4a", 0.1256, 0.5058, 0.5689], ["Ti", "4a", 0.2472, 0.7678, 0.819], ["As", "4a", 0.0019, 0.3304, 0.3113], ["As", "4a", 0.1814, 0.0065, 0.5592], ["O", "4a", 0.0066, 0.5341, 0.6784], ["O", "4a", 0.0129, 0.4948, 0.4274], ["O", "4a", 0.0988, 0.8262, 0.8311], ["O", "4a", 0.1061, 0.1822, 0.2926], ["O", "4a", 0.1057, 0.2065, 0.5872], ["O", "4a", 0.1081, 0.8057, 0.5229], ["O", "4a", 0.2177, 0.5555, 0.6813], ["O", "4a", 0.2206, 0.4569, 0.4313], ["O", "4a", 0.238, 0.5414, 0.9376], ["O", "4a", 0.2404, 0.4648, 0.18]]}}, "measured": ["Measured at an unlisted temperature: a = 13.130 Å, b = 6.581 Å and c = 10.781 Å (Mayo et al., Acta Crystallographica B, 1994; COD 2101228). The relaxed volume is 7.4% larger. In the measured cell, the relaxed fractional coordinates put every atom within 0.07 Å of its measured place."], "notes_on_the_results": {"notes": ["Relaxed KTiO(AsO₄): space group Pna2_1, 64 atoms in the primitive cell, 15.63 Å³ per atom, 3.21 g/cm³", "Neighbours: K1 has 9 O at 2.72 to 3.20 Å. K2 has 8 O at 2.77 to 3.21 Å [1 more O at 3.62 Å]. Ti1 has 6 O (1 at 1.75 and 5 at 1.99 to 2.24 Å) [TiO₆ octahedron, uneven bonds, angles 76 to 103°]. Ti2 has 6 O at 1.79 to 2.14 Å [TiO₆ octahedron, uneven bonds, angles 83 to 96°]. As1 and As2 have 4 O at 1.69 to 1.73 Å [AsO₄ tetrahedron, angles 104 to 114°]. O1, O6 and O9 have 1 As at 1.71 to 1.73 Å, 1 Ti at 1.99 to 2.10 Å (As–O–Ti 126 to 130°) and 2 K at 2.93 to 3.21 Å. O2 has 1 As at 1.69 Å, 1 Ti at 2.24 Å (As–O–Ti 128°) and 2 K at 2.72 and 3.01 Å. O3 has 1 As at 1.73 Å, 1 Ti at 2.01 Å (As–O–Ti 132°) and 1 K at 3.19 Å. O4 and O10 have 1 As at 1.72 to 1.73 Å, 1 Ti at 2.03 to 2.10 Å (As–O–Ti 126 to 131°) and 2 K (1 at 2.77 to 2.78 and 1 at 3.16 to 3.20 Å). O5 has 1 As at 1.71 Å and 1 Ti at 2.04 Å (As–O–Ti 132°). O7 has 2 Ti at 1.75 and 2.14 Å (140° apart) and 2 K at 2.97 and 3.20 Å. O8 has 2 Ti at 1.79 and 1.99 Å (144° apart) and 2 K at 2.99 and 3.20 Å. The shortest K–As distance is 3.48 Å, Ti–Ti 3.59 Å and K–Ti 3.80 Å.", "Formation energy: −2.006 eV per atom, from bcc K (space group Im-3m), hcp Ti (space group P6_3/mmc), grey As (space group R-3m) and O₂ molecules.", "Magnetism: no moments survive from a start with parallel spins.", "Band gap (revPBE): 3.19 eV, direct, at Γ."]}, "run_times": {"this_calculation": ["The learned potential PET-MAD, first guess at the structure, which DFT may not use (64 atoms): 21 s on 4 vCPUs (AMD EPYC).", "revPBE single point, 2 runs (64 atoms): 38 s (12 k-points, spin-polarised) and 2.5 min (54 k-points) on 16 vCPUs (Intel Xeon).", "revPBE relaxation (64 atoms, 12 k-points, 9 steps): 45 s on 16 vCPUs (AMD EPYC).", "revPBE single point with band energies, 2 runs (64 atoms, 8 k-points): 38 s (bands at 17 k-points) and 42 s (bands at 28 k-points) on 16 vCPUs.", "Together these used 86 vCPU-minutes."]}}